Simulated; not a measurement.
{"formula": "BaSrOSe", "space_group": "Pca2_1", "property": "orbital make-up of the electronic states", "method": {"name": "r²SCAN+rVV10, with Löwdin's projections of the states", "program": "our DFT code", "known_error": "In our tests on 61 crystals, our DFT code and VASP agreed within 0.05 eV on a centre and 1 point on a share nine times in ten, but another choice of orbitals often changes a share by 10 to 60% of itself, and typically moves a centre by 0.1 eV, or by 0.3 for an early metal's d and 0.7 for a metal's p."}, "notes": ["Our DFT code projects the states on free atoms' orbitals, made orthogonal by Löwdin's method, and our own script averages over energy, so counts and shares are approximate.", "A shell's centre is the mean energy of the middle 80% of its filled states, over all its element's atoms, and its marks are the means around their 10% and 90% points. Its count includes its share of the bonds, so a formally empty shell has one too.", "What a shell has below the lowest energy that is counted, as in the 2s bands of N, O and F, is left out, so its count can be short.", "Energies are from the valence-band top, and states are counted down to −12 eV, or −17 for Ba 5p. A shell may have gaps between its marks, so its centre is a mean and needn't be a level. Weight in a distant band can pull a mark far out, and the centre too.", "The shares of the highest filled and the lowest empty state are means over any states that are degenerate with them. Those within 0.3 eV can differ, since a flatter band nearby can outweigh that state.", "The empty d shells of Ba and Sr are projected on for the shares, and not for the counts.", "The d shells of Ba and Sr are wide enough to take in part of the neighbours' states, so their weight in the filled states can be too high.", "These states are calculated without spin–orbit coupling, which would split Ba 5p and Se 4p.", "The remaining notes are on the crystal's structure and ground state.", "The gap in r²SCAN+rVV10 is typically 20 to 30% too narrow, by our tests."], "caution": "Some of these results are doubtful; see the notes after them.", "values": {"filled_shells": {"Ba 5p": {"electrons_per_atom": 6.0, "centre_eV": -11.65, "lower_mark_eV": -12.1, "upper_mark_eV": -10.8}, "O 2p": {"electrons_per_atom": 5.4, "centre_eV": -1.38, "lower_mark_eV": -1.8, "upper_mark_eV": -0.8}, "Se 4p": {"electrons_per_atom": 5.4, "centre_eV": -0.72, "lower_mark_eV": -1.4, "upper_mark_eV": -0.3}}, "shares_within_0.3_eV_of_the_valence_band_top_percent": {"Se 4p": 87, "Ba 5d": 5, "O 2p": 2, "Sr 4d": 2, "the rest": 3}, "shares_within_0.3_eV_of_the_conduction_band_bottom_percent": {"Ba 5d": 29, "Sr 4d": 9, "Se 4p": 4, "O 2p": 2, "the rest": 55}, "shares_of_the_highest_filled_state_percent": {"Se 4p": 92, "Sr 4d": 2, "Ba 5d": 1, "O 2p": 1, "the rest": 3}, "shares_of_the_lowest_empty_state_percent": {"Sr 4d": 9, "Ba 5d": 6, "Se 4p": 3, "O 2p": 2, "the rest": 80}}, "structure": {"cell": {"a": 6.875, "b": 10.425, "c": 6.65}, "sites": [["Ba", "4a", 0.004, 0.1636, 0], ["Sr", "4a", 0.1058, 0.5745, 0.0966], ["O", "4a", 0.0786, 0.5949, 0.4551], ["Se", "4a", 0.011, 0.156, 0.4944]], "relaxed_in": "r²SCAN+rVV10", "starting_structure": "a calculated one from the Open Quantum Materials Database"}, "ground_state": {"method": "r²SCAN+rVV10", "program": "our DFT code", "energy_above_hull_meV_per_atom": 152, "magnetic_order": "none"}, "notes_on_the_results": {"notes": ["The highest energy at which Ba 5p holds most of the states is −11.38 eV, and the next band begins 0.65 eV above that.", "The rest of the states lies in shells that aren't named, such as most elements' outer s, or in no orbital, as between the atoms. At the conduction-band bottom it is so large that the named shells are a poor description. Most metals' empty p shells aren't projected on, so their neighbours' counts and shares take in part of that weight."]}, "run_times": {"this_property": ["Our DFT code, r²SCAN+rVV10 single point with density of states, 2 runs (16 atoms, 48 k-points, 432-point k-mesh for the density of states): 53 to 96 s each on 16 vCPUs (AMD EPYC).", "Of these, the runs added for the analysis of the shells (methods run: r²SCAN+rVV10) used 26 vCPU-minutes.", "Of these, the runs added for the analysis of the band edges (methods run: r²SCAN+rVV10) used 14 vCPU-minutes.", "A calculation may also rest on runs that weren't added for it."]}}